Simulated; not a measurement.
{"formula": "KMnF3", "space_group": "Pnma", "property": "electric field gradients and quadrupole couplings", "method": {"name": "r²SCAN+U (U = 1.7 eV on Mn)", "program": "dft", "known_error": "In our tests on 74 crystals, none a known magnet or with a U, 83 quadrupole couplings lay typically 10% from the measured ones, but small ones can be far off, and in four salts with nearly degenerate d orbitals Fe's Mössbauer splittings were mostly 1.6 to 3 times too large."}, "notes": ["The gradients are for atoms at rest. Vzz is the tensor's principal value of largest size. A coupling is the size of eQVzz/h, for the isotope's tabulated quadrupole moment Q (Stone, IAEA, INDC(NDS)-0833, 2021). A site's number counts its element's sites in the structure's order.", "The gradients are those of the magnetic state, whose order, uneven filling of the orbitals or slight distortion can give a site a gradient or an asymmetry that the structure's symmetry forbids. Where it makes a site's atoms differ, the largest is given. An NQR line leaves out the hyperfine field of that order, which would split it.", "The remaining notes are on the crystal's structure and ground state.", "In our tests on five chlorides and bromides, the gap in r²SCAN with a U was up to 1.5 eV too narrow. We have tested no fluoride, whose gap may be several eV too narrow.", "r²SCAN+U can choose the wrong magnetic order, or give one to a crystal that really has none."], "caution": "Some of these results are doubtful; see the notes after them.", "values": {"sites": {"K": {"Vzz_1e21_V_per_m2": 0.82, "asymmetry": 0.88, "isotope": "39K", "quadrupole_coupling_size_MHz": 1.19, "highest_NQR_line_MHz": 0.668}, "Mn": {"Vzz_1e21_V_per_m2": -0.137, "asymmetry": 0.91, "isotope": "55Mn", "quadrupole_coupling_size_MHz": 1.09, "highest_NQR_line_MHz": 0.294}, "F1": {"Vzz_1e21_V_per_m2": 5.82, "asymmetry": 0.02}, "F2": {"Vzz_1e21_V_per_m2": 5.81, "asymmetry": 0.02}}}, "structure": {"cell": {"a": 5.898, "b": 8.363, "c": 5.916}, "sites": [["K", "4c", 0.0125, 0.25, 0.4984], ["Mn", "4a", 0, 0, 0], ["F", "4c", 0.4958, 0.25, 0.5393], ["F", "8d", 0.2271, 0.5201, 0.7272]], "relaxed_in": "r²SCAN+U (U = 1.7 eV on Mn)", "starting_structure": "a calculated one from the Materials Project"}, "ground_state": {"method": "r²SCAN+U", "program": "dft", "energy_above_hull_meV_per_atom": 0, "magnetic_order": "antiferromagnetic"}, "notes_on_the_results": {"notes": ["By Löwdin's projections, Mn's d orbitals hold 5.21 electrons, and dxy + dx²−y² − (dxz + dyz)/2 − dz² is 0.00, with z along the axis of Vzz. These counts move charge from anions to cations, so they compare only between sites with like neighbours, and to about 0.03 electron. A positive imbalance makes Vzz more positive, but uneven p orbitals, which aren't counted, often outweigh it.", "Where the asymmetry is near 1, Vzz's sign and axis say little.", "The remaining notes are on the crystal's structure and ground state.", "The crystal's relaxation began in space group P2_1/m with 20 atoms in the primitive cell, and ended within 0.03 Å of the higher symmetry of space group Pnma."]}, "run_times": {"this_property": ["r²SCAN+U single point with electric field gradients (20 atoms, 150 k-points, spin-polarised): 47 s on 16 vCPUs (AMD EPYC).", "r²SCAN+U single point (20 atoms, 150 k-points, spin-polarised): 55 s on 16 vCPUs (AMD EPYC).", "Together these used 27 vCPU-minutes."]}}